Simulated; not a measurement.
{"formula": "Sr6Si2Bi", "space_group": "Immm", "property": "Bader charges", "method": {"name": "r²SCAN, with Bader's analysis of the density", "program": "our DFT code", "known_error": "In our tests on over 100 crystals, our DFT code's and VASP's mean charges of an element differed by 0.01 e in the median, and by about 0.3 e at most, in perchlorates, where our DFT code's match a calculation with all the electrons."}, "notes": ["Sites are numbered by element in the order of the structure's list, and are given only where an element's atoms differ by 0.05 e or more.", "A Bader charge is not an oxidation state: in a salt it's usually smaller, and in an alloy it also counts how the atoms share the space.", "Our own script averages the atoms' charges, and gives any maximum of the density on a bond between two like atoms of a non-metal or metalloid to those atoms.", "Electrons between the atoms, as in an electride, count as an atom's unless the density has a maximum there.", "The values leave out spin–orbit coupling."], "structure": {"cell": {"a": 10.365, "b": 10.983, "c": 11.435}, "sites": [["Sr", "8l", 0, 0.2839, 0.2272], ["Sr", "8m", 0.2002, 0, 0.1802], ["Sr", "8n", 0.2799, 0.3122, 0], ["Si", "4g", 0, 0.1142, 0], ["Si", "4i", 0, 0, 0.3943], ["Bi", "2b", 0, 0.5, 0.5], ["Bi", "2d", 0.5, 0, 0.5]], "relaxed_in": "r²SCAN", "starting_structure": "a calculated one from the Alexandria database"}, "values": {"mean_charges_e": {"Sr": 1.15, "Si": -1.88, "Bi": -2.13}, "charges_of_unlike_sites_e": {"Sr1": 1.06, "Sr2": 1.19, "Sr3": 1.21, "Bi1": -2.19, "Bi2": -2.08}, "mean_basin_volumes_Å3": {"Sr": 25.8, "Si": 41.6, "Bi": 68.2}, "electrons_outside_the_atoms_per_formula_unit": 1.04}, "ground_state": {"method": "r²SCAN", "program": "our DFT code", "energy_above_hull_meV_per_atom": 76, "magnetic_order": "none"}, "notes_on_the_results": {"notes": ["The density has maxima away from the nuclei, whose 1.04 electrons per formula unit belong to no atom.", "The basins leave out 6% of the cell, where the density is under 0.001 electrons per bohr³ or belongs to no atom."]}, "run_times": {"this_property": ["Our DFT code, r²SCAN single point with Bader charges (18 atoms, 192 k-points): 26 s on 16 vCPUs (AMD EPYC)."]}}